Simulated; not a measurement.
{"formula": "NbPdPt", "space_group": "Imm2", "property": "plasma frequency and Fermi velocity", "method": {"name": "r²SCAN", "program": "The DFT code and BoltzTraP2 26.3.1", "known_error": "In our tests on 28 metals, its plasma frequencies missed the measured ones by 13% in the median and were mostly too high, most of all in the magnets Fe and FeSn, at 1.7 and 2.6 times the measured."}, "notes": ["BoltzTraP2 interpolated the bands from 645 irreducible k-points. The sums over the Fermi surface are at 300 K, without spin–orbit coupling. The plasma frequency is Drude's, unscreened. All electrons are taken to have one mean free path λ, which isn't calculated. Correlations that make electrons heavier are left out."], "caution": "The crystal's structure or ground state is in some doubt; see the notes after the results.", "structure": {"cell": {"a": 2.814, "b": 3.958, "c": 8.449}, "sites": [["Nb", "2a", 0, 0, 0], ["Pd", "2a", 0, 0, 0.3326], ["Pt", "2a", 0, 0, 0.6636]], "relaxed_in": "r²SCAN", "starting_structure": "a calculated one from the Open Quantum Materials Database"}, "values": {"plasma_frequency_eV": 6.13, "rms_fermi_velocity_1e5_m_per_s": 6.23, "resistivity_times_mean_free_path_1e-16_ohm_m2": 8.39, "lowest_plasma_frequency_eV": 4.06, "highest_plasma_frequency_eV": 7.74, "resistivity_times_mean_free_path_along_best_axis_1e-16_ohm_m2": 5.39, "resistivity_times_mean_free_path_along_worst_axis_1e-16_ohm_m2": 18.7}, "ground_state": {"method": "r²SCAN", "program": "dft", "energy_above_hull_meV_per_atom": 24, "magnetic_order": "none"}, "notes_on_the_results": {"notes": ["The plasma frequency is 7.74 eV along a, 6.02 along b and 4.06 along c, with a root mean square of 6.13. On their own k-mesh, these sums have 0.58 states per eV and atom at the Fermi level.", "The resistivity times λ is 5.39 × 10⁻¹⁶ Ω m² along a, 8.43 along b and 18.7 along c, with a harmonic mean of 8.39.", "The remaining notes are on the crystal's structure and ground state.", "The crystal lies 24 meV per atom above another structure of this formula, one from OQMD in space group Cmcm."]}, "run_times": {"this_property": ["r²SCAN single point with band energies, 3 runs (3 atoms, 960 k-points): from 15 s (bands at 249 k-points) to 20 s (bands at 645 k-points) on 4 vCPUs (Intel Xeon), summing to 50 s.", "BoltzTraP2, band interpolation and Boltzmann transport, 2 runs (3 atoms, 4 bands): 8 s (249 irreducible k-points) and 9 s (645 irreducible k-points) on 4 vCPUs (AMD EPYC).", "Together these used 4.5 vCPU-minutes."]}}